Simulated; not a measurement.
{"formula": "K2BaThS4", "space_group": "P2/m", "property": "spin–orbit splittings at the band edges", "method": {"name": "r²SCAN with spin–orbit coupling", "program": "dft", "known_error": "In our tests on 11 semiconductors with no atom heavier than tellurium, r²SCAN's split-off energies were typically 5% under the measured ones (in Carrier and Wei, arXiv:cond-mat/0403409), while its gaps are usually too narrow, and its spin splittings have had only one test against measurement (Sakano et al., arXiv:1205.3005)."}, "notes": ["The bands, and so the gap, were made self-consistent with spin–orbit coupling, with no atom moved.", "The crystal has an inversion, which with time reversal keeps every level twofold, so no band's spins are split.", "The remaining notes are on the crystal's structure and ground state.", "The gap in r²SCAN+rVV10 is typically 20 to 30% too narrow, by our tests."], "structure": {"cell": {"a": 7.662, "b": 4.322, "c": 7.661, "beta": 109.04}, "sites": [["K", "1a", 0, 0, 0], ["K", "1e", 0.5, 0.5, 0], ["Ba", "1f", 0, 0.5, 0.5], ["Th", "1g", 0.5, 0, 0.5], ["S", "2m", 0.2742, 0, 0.7159], ["S", "2n", 0.2869, 0.5, 0.289]], "relaxed_in": "r²SCAN+rVV10", "starting_structure": "a calculated one from the Alexandria database"}, "values": {"r²SCAN_gap_without_the_coupling_eV": 2.69, "r²SCAN_gap_with_the_coupling_eV": 2.68, "valence_top_at": "Γ", "conduction_bottom_at": "Γ", "valence_spin_splitting_meV": 0, "valence_spin_splitting_coefficient_α_eV_Å": 0, "conduction_spin_splitting_meV": 0, "conduction_spin_splitting_coefficient_α_eV_Å": 0}, "ground_state": {"method": "r²SCAN+rVV10", "program": "dft", "energy_above_hull_meV_per_atom": 31, "magnetic_order": "none"}, "notes_on_the_results": {"notes": ["Without the coupling, neither edge is a threefold level that lies clear of the other bands, so no split-off energy is given."]}, "run_times": {"this_property": ["r²SCAN single point, 2 runs (8 atoms): 5 s (36 k-points) and 22 s (150 k-points) on 4 vCPUs (Intel Xeon).", "r²SCAN single point with band energies, 2 runs (8 atoms, 36 k-points): 19 s (bands at 20 k-points) and 24 s (bands at 108 k-points) on 4 vCPUs (Intel Xeon).", "r²SCAN+SOC single point with band energies (8 atoms, 36 k-points, with a search for the band edges over many further k-points): 10 s on 16 vCPUs (Intel Xeon).", "Together these used 7.3 vCPU-minutes."]}}